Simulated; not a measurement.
{"formula": "MoNiGe", "space_group": "Pnma", "property": "relaxed structure and formation energy", "method": {"name": "r²SCAN", "program": "dft", "known_error": "On alloys and other crystals with few anions or none in our tests, it missed measured formation enthalpies by 0.05 eV per atom and volumes by 1.5% on average. Its competing phases and elements may have used any of our builds. Put on one zero, their energies agreed within 0.13 meV per atom in nine of ten, but about one magnetic run in fifty ended in another state."}, "notes": ["A learned potential took the relaxation's first steps, and DFT finished it. No distortion of lower symmetry was looked for, except any that an order of spins or orbitals brings, so the crystal may be unstable against one.", "The hull is built from a list of measured and predicted phases of these elements, in the same method. Most of those were relaxed by a learned potential and then loosely by DFT, which in a few left the potential's cell as it was.", "In our tests the cohesive energies of 22 transition metals missed by 0.4 eV per atom on average, and a compound carries its elements' errors in proportion.", "The states at the Fermi level are averaged over about 0.1 eV.", "The formation energy is relative to bcc Mo, ferromagnetic fcc Ni and diamond Ge."], "structure": {"cell": {"a": 6.164, "b": 3.639, "c": 7.165}, "sites": [["Mo", "4c", 0.0208, 0.25, 0.161], ["Ni", "4c", 0.1577, 0.25, 0.5675], ["Ge", "4c", 0.2849, 0.25, 0.8741]], "relaxed_in": "r²SCAN", "before_relaxation": {"source": "a calculated one from the Open Quantum Materials Database", "space_group": "Pnma", "cell": {"a": 6.097, "b": 3.735, "c": 7.181}, "sites": [["Mo", "4c", 0.0213, 0.25, 0.1695], ["Ni", "4c", 0.1579, 0.25, 0.5656], ["Ge", "4c", 0.2778, 0.25, 0.8769]]}}, "values": {"formation_energy_eV_per_atom": -0.176, "energy_above_hull_meV_per_atom": 43, "cohesive_energy_eV_per_atom": 4.9, "band_gap_eV": 0.0, "states_at_fermi_level_per_eV_per_atom": 0.47, "unenhanced_sommerfeld_coefficient_mJ_per_K2_per_mol_of_atoms": 1.1, "density_g_per_cm3": 9.39, "volume_Å3_per_atom": 13.39, "magnetic_order": "none", "dimensions_of_bonding": 3, "is_polar": false, "nearest_neighbours_Å": {"Ni–Ge": 2.31, "Mo–Ge": 2.62}, "neighbours": {"Mo": "5 Ge (1 at 2.62, 2 at 2.63 and 2 at 2.66 Å), 6 Ni (3 at 2.77, 2 at 2.88 and 1 at 3.03 Å) and 4 Mo (2 at 2.95 and 2 at 3.34 Å)", "Ni": "4 Ge (2 at 2.31, 1 at 2.33 and 1 at 2.34 Å), 6 Mo (3 at 2.77, 2 at 2.88 and 1 at 3.03 Å) and 2 Ni at 2.83 Å [distorted cuboctahedron]", "Ge": "4 Ni (2 at 2.31, 1 at 2.33 and 1 at 2.34 Å) and 5 Mo (1 at 2.62, 2 at 2.63 and 2 at 2.66 Å)"}, "shortest_distances_of_other_pairs_Å": {"Ge–Ge": 3.56}, "lowest_mixture_of_other_formulas": [{"formula": "Ni3Ge2", "space_group": "Pnma", "share_of_atoms": 0.556, "formation_energy_eV_per_atom": -0.271, "structure_is_by_analogy": true}, {"formula": "Mo3Ge", "space_group": "Pm-3n", "share_of_atoms": 0.444, "formation_energy_eV_per_atom": -0.155, "structure_is_from": "the Materials Project"}], "energy_above_that_mixture_meV_per_atom": 43}, "notes_on_the_results": {"notes": ["Another structure of this formula, one from the Materials Project in space group Amm2, lies 170 meV per atom above the crystal.", "No lower state came from starting with parallel or opposed spins. The first, coarse run had moments, which died in the relaxation."]}, "run_times": {"relaxation_and_ground_state": ["The learned potential PET-OMat, first guess at the structure, which DFT may not use (12 atoms): 11 s on 4 vCPUs (AMD EPYC).", "r²SCAN single point, 8 runs (12 atoms): from 12 s (192 k-points, light settings) to 34 s (192 k-points, spin-polarised, light settings) on 4 vCPUs (AMD EPYC), summing to 3.1 min.", "r²SCAN single point, 3 runs (spin-polarised, light settings): from 11 s (12 atoms, 192 k-points) to 24 s (24 atoms, 96 k-points) on 16 vCPUs, summing to 58 s.", "r²SCAN relaxation, 2 runs (12 atoms, 240 k-points, spin-polarised, 7 steps): 30 to 31 s each on 16 vCPUs (AMD EPYC).", "r²SCAN single point with band energies (12 atoms, 280 k-points, bands at 254 k-points): 13 s on 16 vCPUs (Intel Xeon).", "Together these used 48 vCPU-minutes."]}}